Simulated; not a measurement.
{"formula": "Hf2Mn3Ni", "space_group": "R-3m", "property": "relaxed structure and formation energy", "method": {"name": "r²SCAN", "program": "dft", "known_error": "On magnetic metals in our tests, it missed measured formation enthalpies by 0.08 eV per atom and volumes by 2% on average. Its competing phases and elements may have used one too. Put on one zero, their energies agreed within 0.13 meV per atom in nine of ten, but about one magnetic run in fifty ended in another state."}, "notes": ["A learned potential took the relaxation's first steps, and DFT finished it. No distortion of lower symmetry was looked for, except any that an order of spins or orbitals brings, so the crystal may be unstable against one.", "The values with spin–orbit coupling rest on a further run, with no atom moved and the spins started along c. All the others leave it out.", "The hull is built from a list of measured and predicted phases of these elements, in the same method. Most of those were relaxed by a learned potential and then loosely by DFT, which in a few left the potential's cell as it was.", "In our tests the cohesive energies of 22 transition metals missed by 0.4 eV per atom on average, and a compound carries its elements' errors in proportion.", "The states at the Fermi level are averaged over about 0.1 eV.", "The formation energy is relative to hcp Hf, antiferromagnetic δ-Mn (lower in r²SCAN than its usual form) and ferromagnetic fcc Ni.", "Our list of phases has no other structure of this formula, so none was compared.", "r²SCAN can give a metal moments that are too large, or that the real one lacks, and can choose the wrong order.", "r²SCAN's large moments on Mn made several metals' volumes over 5% too large in our tests."], "structure": {"cell": {"a": 5.164, "c": 12.052}, "sites": [["Hf", "6c", 0, 0, 0.3746], ["Mn", "9d", 0.5, 0, 0.5], ["Ni", "3a", 0, 0, 0]], "relaxed_in": "r²SCAN", "before_relaxation": {"source": "a calculated one from the Alexandria database", "space_group": "R-3m", "cell": {"a": 4.788, "c": 12.632}, "sites": [["Hf", "6c", 0, 0, 0.3798], ["Mn", "9d", 0.5, 0, 0.5], ["Ni", "3a", 0, 0, 0]]}}, "values": {"formation_energy_eV_per_atom": -0.258, "energy_above_hull_meV_per_atom": 13, "cohesive_energy_eV_per_atom": 4.77, "band_gap_eV": 0.0, "states_at_fermi_level_per_eV_per_atom": 0.66, "unenhanced_sommerfeld_coefficient_mJ_per_K2_per_mol_of_atoms": 1.57, "density_g_per_cm3": 10.39, "volume_Å3_per_atom": 15.47, "magnetic_order": "ferrimagnetic", "kind_of_order_is_decided_in_this_method": true, "net_moment_μB_per_formula_unit": 7.75, "formation_energy_with_spin_orbit_eV_per_atom": -0.262, "band_gap_with_spin_orbit_eV": 0.0, "states_at_fermi_level_with_spin_orbit_per_eV_per_atom": 0.65, "dimensions_of_bonding": 3, "is_polar": false, "nearest_neighbours_Å": {"Mn–Ni": 2.5, "Hf–Mn": 2.92}, "neighbours": {"Hf": "9 Mn (3 at 2.92 and 6 at 2.99 Å), 4 Hf (1 at 3.02 and 3 at 3.14 Å) and 3 Ni at 3.02 Å", "Mn": "2 Ni at 2.50 Å, 4 Mn at 2.58 Å and 6 Hf (2 at 2.92 and 4 at 2.99 Å) [icosahedron]", "Ni": "6 Mn at 2.50 Å and 6 Hf at 3.02 Å [icosahedron]"}, "lowest_mixture_of_other_formulas": [{"formula": "HfMn2", "space_group": "P6_3/mmc", "share_of_atoms": 0.667, "formation_energy_eV_per_atom": -0.192, "structure_is_from": "the Materials Project"}, {"formula": "HfNi", "space_group": "Cmcm", "share_of_atoms": 0.222, "formation_energy_eV_per_atom": -0.5, "structure_is_from": "the Materials Project"}, {"formula": "MnNi", "space_group": "Pm-3m", "share_of_atoms": 0.111, "formation_energy_eV_per_atom": -0.292, "structure_is_from": "the Materials Project"}], "energy_above_that_mixture_meV_per_atom": 13}, "notes_on_the_results": {"notes": ["The relaxed crystal is itself among the listed phases, one from Alexandria."]}, "run_times": {"relaxation_and_ground_state": ["The learned potential PET-OMat, first guess at the structure, which DFT may not use (6 atoms): 22 s on 4 vCPUs (AMD EPYC).", "r²SCAN single point, 3 runs (6 atoms, spin-polarised): from 16 s (5×5×5 k-mesh) to 44 s (8×8×8 k-mesh, light settings) on 4 vCPUs (AMD EPYC), summing to 91 s.", "r²SCAN relaxation, 6 runs (spin-polarised): from 10 s (6 atoms, 432 k-points, 4 steps) to 96 s (12 atoms, 240 k-points, 6 steps) on 16 vCPUs (AMD EPYC), summing to 4.1 min.", "r²SCAN single point, 7 runs (spin-polarised): from 17 s (6 atoms, 8×8×8 k-mesh, light settings) to 47 s (12 atoms, 64 k-points) on 4 vCPUs (AMD EPYC), summing to 3.8 min.", "r²SCAN single point, 8 runs (12 atoms, spin-polarised): from 16 s (256 k-points, light settings) to 64 s (512 k-points) on 16 vCPUs (AMD EPYC), summing to 3.7 min.", "r²SCAN single point with band energies (6 atoms, 1,024 k-points, bands at 247 k-points, spin-polarised): 16 s on 16 vCPUs (AMD EPYC).", "r²SCAN single point with density of states (6 atoms, 6×6×6 k-mesh, 12×12×12 k-mesh for the density of states, spin-polarised): 11 s on 16 vCPUs (AMD EPYC).", "r²SCAN+SOC single point with density of states (6 atoms, 6×6×6 k-mesh, 12×12×12 k-mesh for the density of states): 86 s on 16 vCPUs (AMD EPYC).", "Together these used 2.9 vCPU-hours."]}}